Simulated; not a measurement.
{"formula": "CuMnHfSe4", "space_group": "Imma", "property": "magnetocrystalline anisotropy and orbital moments", "method": {"name": "r²SCAN with spin–orbit coupling, in the projected form, by second variation, summed by tetrahedra, without the spins' canting", "program": "dft", "known_error": "On 20 ferromagnetic metals in our tests, given their measured structures and orders, it had the measured easy direction for 16 and the anisotropy constant within a factor of two for 10, but another order can reverse its sign. r²SCAN has no unique form for spins that can tilt. On 60 random magnets with small cells, in the DFT code but with smearing, older PAW data and coarser k-meshes, the spin–orbit part in its multicollinear form, which we trust less, differed from the projected form's by a median of 21%, and had the other sign for 6."}, "notes": ["The anisotropy field is 2K/M, the magnetic hardness is √(K/μ₀M²), and the bound on the energy product is for a coercivity as large as that field.", "With so heavy an element, second variation can be a third off a self-consistent result.", "The anisotropy is for 0 K, and includes the dipolar energy. We haven't tested the orbital moments against measurements.", "An element's sites are numbered as they come in the structure.", "The remaining notes are on the crystal's structure and ground state.", "Without a U, r²SCAN can turn an insulating sulfide or selenide with moments into a metal, as r²SCAN did GaV₄S₈ in our tests, though most such metals had no gap in HSE06 either.", "r²SCAN can give a metal moments that are too large, or that the real one lacks, and can choose the wrong order."], "structure": {"cell": {"a": 7.581, "b": 7.627, "c": 10.73}, "sites": [["Cu", "4e", 0, 0.25, 0.6181], ["Mn", "4a", 0, 0, 0], ["Hf", "4c", 0.25, 0.25, 0.25], ["Se", "8h", 0, 0.004, 0.2469], ["Se", "8i", 0.236, 0.25, 0.0023]], "relaxed_in": "r²SCAN", "starting_structure": "a calculated one, made by putting other elements into a structure from the Materials Project or the Crystallography Open Database and relaxing it with the learned potential PET-OMat"}, "values": {"anisotropy_constant_MJ_per_m3": 0.15, "anisotropy_energy_meV_per_magnetic_atom": 0.14, "easy_axis": "c", "hard_axis": "b", "direction_is_clear_of_the_k_point_error": true, "anisotropy_field_T": 1.2, "magnetic_hardness_parameter": 1.44, "bound_on_the_energy_product_kJ_per_m3": 18, "spin_magnetisation_T": 0.3, "orbital_moments_μB": {"spins along c": {"Cu": 0.007, "Mn": 0.018, "Hf": -0.004, "Se1": 0.002, "Se2": 0.013}, "spins along a": {"Cu": 0.01, "Mn": 0.017, "Hf": -0.004, "Se1": 0.004, "Se2": 0.008}}}, "ground_state": {"method": "r²SCAN", "program": "dft", "energy_above_hull_meV_per_atom": 22, "magnetic_order": "ferromagnetic"}, "notes_on_the_results": {"notes": ["Spin–orbit coupling is added to the collinear state by second variation. In r²SCAN the spin moments within atomic spheres are Cu −0.10, Mn 4.04, Hf 0.04, Se2 −0.05 μB.", "The easiest direction is c. Spins along a cost 0.144 meV per magnetic atom more, and along b, the hardest, 0.196. The barrier between the first two is K = 0.149 MJ/m³, to within about 0.044 from the k-points and how they are summed.", "In meV per magnetic atom, the energy along a less that along c is made of +0.137 from spin–orbit coupling in second variation with smearing, +0.003 from removing the smearing and +0.004 from the dipolar fields between the atoms (without a sample's shape). Half the change in each element's spin–orbit energy is Cu −0.024, Mn −0.075, Hf −0.045, Se +0.276. That splits what two elements cause together equally between them, and would add up to the first part if second order were exact.", "Orbital moments are means over a site's atoms, projected on orthogonalised (Löwdin) atomic orbitals, in second variation, and positive where parallel to the atom's spin.", "The dipolar part is summed over the spin density of the run without spin–orbit coupling. It leaves out each atom's field on itself, taking an atom to be all the points that lie nearest to it.", "In its projected form, r²SCAN sees the spin density only along the direction that is being tested, so a tilt of the spins away from that direction has no exchange field. Symmetry lets the spins cant when they lie along some of these directions. The projected form leaves out the energy of that canting, which can exceed the whole anisotropy, and reverse its sign.", "The finest k-mesh has 1,000 points. The directions' energies are summed on it by tetrahedra, which have no smearing but converge more slowly with the k-mesh. The density, the spin and orbital moments and the elements' shares have a Gaussian smearing of 0.1 eV. The PAW data and the cutoff, of 528 eV, are the defaults of the DFT code."]}, "run_times": {"this_property": ["r²SCAN single point (14 atoms, 5×5×5 k-mesh, spin-polarised): 27 s on 8 vCPUs (Intel Xeon).", "NumPy and SciPy, dipolar sum over the spin density: 7 s on 8 vCPUs (Intel Xeon).", "r²SCAN single point with force-theorem magnetic anisotropy, continued from the converged state (14 atoms, 5×5×5 k-mesh, 10×10×10 k-mesh for the non-self-consistent bands, spin-polarised): 4.8 min on 8 vCPUs (Intel Xeon).", "Together these used 43 vCPU-minutes."]}}